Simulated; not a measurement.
{"fragment": "H2O", "formula": "H2O", "covered_by": "CH2CHCHCH2*, 2 in the cell, or 2.0 a nm²", "face": "Ru(0001)", "about": "Part of a network of reactions for the thermal atomic layer deposition of Ru on itself. The slab was cut from the crystal at rev-vdW-DF2's lattice (a = 2.711, c = 4.276 Å), and is 6.4 Å thick, with its lowest 50% of atoms held. In rev-vdW-DF2's tests of this slab with Cl, CO and an adatom, a finer k-mesh than the energies' moved an energy of adsorption by up to 0.01 eV (0.5%), a wider cell (where the site was the same) by 0.01 eV (0.6%), and more held layers by 0.07 eV (3.3%), where the percentages are of those energies' mean size.", "method": "Plane-wave PAW DFT in our DFT code. rev-vdW-DF2 made the structures and vibrations, from starts that learned potentials proposed, and r²SCAN+rVV10, optB88-vdW and RPBE are single points on those structures. optB88-vdW is close kin to rev-vdW-DF2, so their agreement shows little. RPBE has no dispersion, so it binds large fragments too weakly, to the slab and to each other. A star marks what is adsorbed. Energies are electronic, with no zero-point energy unless they say so. PET-MAD ran with D3 dispersion. The slab is Ru64, with its lowest 32 atoms held, in a cell of 1.02 nm² by 22.5 Å, with a dipole correction. Its k-mesh is 2×2 shifted for structures and 3×3 shifted for energies, which are extrapolated from a Gaussian smearing of 0.2 eV. Each energy had a search for lower electronic states. rev-vdW-DF2's also tested for a magnet, and the other methods have spin only where it found one. In a bond or a structure the slab's atoms are marked (s) and the layer's (l), and z is from the slab's highest atom under the layer alone. Atoms count as bonded within 1.22 times the sum of their covalent radii plus 0.1 Å, and hollows of different stacking aren't told apart. Wavenumbers are with the slab held still, so by the reduced mass the stretch of a bond to one of its atoms is too low, by up to about half where that atom is much the lighter. The layer is held still too, so the stretch of a heavy atom's bond to one of its light atoms can be several times too low. The layer's copies are spectators, and whatever the equation names is added to them. Every structure has that same count, which stay whole on the slab but are arranged anew, and its energy is taken against the layer alone, as its own search arranged it, which needn't be the lowest way. What is added can squeeze the spectators into the rest of a small cell, which can cost more than on a wide face at this coverage. Only a metal atom that is added, bare or in a complex, may bond to spectators, and not if one of its ligands is their like. Any other bond to one counts as another species, and so as another step. Whether such a layer would form, or last at a process's temperature, isn't tested here.", "the_layer_alone_in_rev-vdW-DF2": {"copies_by_their_bonds": {"C to 1 Ru (×2); C to 2 Ru; C to 3 Ru": 2}}, "known_errors": ["Against 9 binding energies of H, O and small molecules on Ru, Rh and Ir, derived from measurements, the mean absolute error was 0.33 eV (29% of the mean size) in rev-vdW-DF2, 0.49 (43%) in r²SCAN+rVV10, 0.33 (29%) in optB88-vdW and 0.29 (25%) in RPBE. In rev-vdW-DF2, all of them were too strong. RPBE's error is mostly that of NH₃ and two alkanes, which it binds too weakly or not at all. In rev-vdW-DF2, 7 differences between them of over 0.2 eV (0.61 on average) were 25% off, and 100% had the right sign. So rev-vdW-DF2 missed our pass mark (0.2 eV and 25%, with differences under 50% off and 85% right in sign). Trends between faces are barely tested. No measured case had a halogen, a precursor or a large ligand, or was on Mo or a compound.", "That check is of clean faces. Among spectators only two values were checked, water's binding among O on Ru and CO's barrier to burning among O on Rh (with 0.44 of a layer, against the measured 0.5), and the mean absolute error was 0.18 eV (20% of the mean size) in rev-vdW-DF2, 0.33 (37%) in r²SCAN+rVV10, 0.18 (21%) in optB88-vdW and 0.27 (30%) in RPBE. These are too few for a pass.", "A lower arrangement may exist. A fragment that is no step's reactant has seldom had such a start.", "Of 161 random states and tops on covered faces, a search twice as long from another seed found one lower by over 0.1 eV for 29 (18%), by 1.12 eV at most, and only a higher one for 25. It found one for 1 of the 2 that had none.", "In 14 random cases with no spin in the narrower cells, VASP's r²SCAN+rVV10 gave the saddles' heights over their two ends within 0.008 eV of this program's on average (1.0% of their mean size), and 0.04 eV at worst."], "search": "The learned potential PET-MAD relaxed 72 starts, and then 32 changes to the lowest. Another learned potential relaxed the lowest again. DFT relaxed 4 of the proposed structures.", "reaction": "H2O(g) → H2O*", "its_energy_eV": {"covered": {"rev-vdW-DF2": -0.46, "r²SCAN+rVV10": -0.54, "optB88-vdW": -0.48, "RPBE": 0.0, "range": "0.54 eV, 146% of their mean size (0.08 eV without RPBE)", "signs": "too near zero to tell"}, "clean": {"rev-vdW-DF2": -0.61, "r²SCAN+rVV10": -0.74, "optB88-vdW": -0.61, "RPBE": -0.17}}, "rise_from_the_clean_face_eV": {"rev-vdW-DF2": 0.15, "r²SCAN+rVV10": 0.2, "optB88-vdW": 0.12, "RPBE": 0.17, "range": "0.08 eV, 50% of their mean size (0.08 eV without RPBE)", "signs": "agree"}, "in_rev-vdW-DF2": {"bonded": "O to 1 Ru", "bonded_on_the_clean_face": "O to 1 Ru", "bonds_to_the_slab_Å": {"O1–Ru(s)": [2.36]}, "own_bonds_Å": {"O1–H2": 0.98, "O1–H3": 0.98}, "bader_charge_e": -0.02, "bader_charges_e": {"O1": -1.11, "H2": 0.55, "H3": 0.55}, "work_function_eV": {"the_layer_alone": 3.98, "with_it": 3.88}, "wavenumbers_cm-1": "101 118 170 196 470 536 1535 3432 3504", "to_the_nearest_spectators_Å": ["O1–C(l) 3.29", "O1–H(l) 3.46"], "structure_Å": "O1 0.00 0.00 2.33; H2 0.40 -0.90 2.35; H3 -0.97 -0.17 2.33; Ru(s) 0.03 0.13 -0.03; C(l) 2.80 1.65 1.78; H(l) -1.34 3.18 2.21"}, "run_times": ["a search for a fragment's layers with the learned potential PET-MAD (124 atoms): 1,649 s on 16 vCPUs (AMD EPYC).", "anneals by molecular dynamics, and relaxations with a learned potential, and not DFT (84 atoms): 85 s on one shared H100.", "relaxations with a learned potential, and not DFT, 2 runs (84 to 87 atoms): 1 to 2 s each on one shared H100.", "rev-vdW-DF2 relaxation of a slab in our DFT code, 8 runs (84 to 87 atoms): 66 to 121 s each on 16 vCPUs (AMD EPYC).", "rev-vdW-DF2 single point on a slab in our DFT code, with a search for lower electronic states, 4 runs (84 to 87 atoms): 41 to 842 s each on 16 vCPUs (AMD EPYC, Intel Xeon).", "a search for a fragment's poses with the learned potential PET-MAD (67 atoms): 61 s on 16 vCPUs (AMD EPYC).", "a search for a fragment's poses among spectators with the learned potential PET-MAD (87 atoms): 396 s on 16 vCPUs (Intel Xeon).", "r²SCAN+rVV10 single point on a slab in our DFT code, with a search for lower electronic states, 2 runs (84 to 87 atoms): 270 to 284 s each on 16 vCPUs (Intel Xeon).", "optB88-vdW single point on a slab in our DFT code, with a search for lower electronic states, 2 runs (84 to 87 atoms): 70 to 76 s each on 16 vCPUs (AMD EPYC).", "RPBE single point on a slab in our DFT code, with a search for lower electronic states, 2 runs (84 to 87 atoms): 52 to 71 s each on 16 vCPUs (AMD EPYC, Intel Xeon).", "rev-vdW-DF2 force constants of an adsorbate by finite differences in our DFT code (87 atoms): 209 s on 16 vCPUs (AMD EPYC)."]}